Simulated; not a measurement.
{"formula": "Gd2SiO4Te", "space_group": "Pbcm", "property": "Bader charges", "method": {"name": "r²SCAN, with Bader's analysis of the density", "program": "our DFT code", "known_error": "In our tests on over 100 crystals, our DFT code's and VASP's mean charges of an element differed by 0.01 e in the median, and by about 0.3 e at most, in perchlorates, where our DFT code's match a calculation with all the electrons."}, "notes": ["A Bader charge is not an oxidation state: in a salt it's usually smaller, and in an alloy it also counts how the atoms share the space.", "Our own script averages the atoms' charges, and gives any maximum of the density on a bond between two like atoms of a non-metal or metalloid to those atoms.", "The values leave out spin–orbit coupling.", "The remaining notes are on the crystal's structure and ground state.", "The gap in r²SCAN is typically 20 to 30% too narrow, by our tests.", "With spin–orbit coupling a gap in r²SCAN is usually too narrow, so it needn't be nearer the real one than the gap without.", "r²SCAN can choose the wrong magnetic order, or give one to a crystal that really has none."], "caution": "The crystal's structure or ground state is in some doubt; see the notes after the results.", "values": {"mean_charges_e": {"Gd": 2.1, "Si": 3.29, "O": -1.59, "Te": -1.15}, "mean_basin_volumes_Å3": {"Gd": 15.2, "Si": 2.8, "O": 13.3, "Te": 35.2}}, "structure": {"cell": {"a": 6.189, "b": 7.077, "c": 11.11}, "sites": [["Gd", "4c", 0.1109, 0.25, 0], ["Gd", "4d", 0.3889, 0.5345, 0.25], ["Si", "4c", 0.6127, 0.25, 0], ["O", "8e", 0.2296, 0.5736, 0.034], ["O", "8e", 0.4483, 0.2342, 0.6164], ["Te", "4d", 0.0943, 0.911, 0.25]], "relaxed_in": "r²SCAN", "starting_structure": "a measured one from the Crystallography Open Database"}, "ground_state": {"method": "r²SCAN", "program": "our DFT code", "energy_above_hull_meV_per_atom": 0, "magnetic_order": "antiferromagnetic"}, "notes_on_the_results": {"notes": ["The remaining notes are on the crystal's structure and ground state.", "The ground state's band edges weren't searched for again with spin–orbit coupling, so its gap with that may be too wide."]}, "run_times": {"this_property": ["Our DFT code, r²SCAN single point with Bader charges (32 atoms, 90 k-points, spin-polarised): 84 s on 16 vCPUs (AMD EPYC)."]}}